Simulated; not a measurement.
{"formula": "Ni3(PO4)2", "space_group": "Cmce", "property": "a calculation that gave no result", "of": {"calculation": "magnetocrystalline anisotropy", "settings": {"functional": "r2SCAN", "self-consistent": false}}, "method": {"name": "magnetocrystalline anisotropy, for the crystal as relaxed in r²SCAN+U (U = 2.4 eV on Ni)", "program": "dft"}, "notes": ["The remaining notes are on the crystal's structure and ground state.", "In our tests on oxides of divalent Mn or Ni, the gap in r²SCAN with a U was mostly too narrow, by up to 1.8 eV.", "r²SCAN+U can choose the wrong magnetic order, or give one to a crystal that really has none."], "caution": "The crystal's structure or ground state is in some doubt; see the notes after the results.", "structure": {"cell": {"a": 5.801, "b": 10.952, "c": 7.917}, "sites": [["Ni", "4a", 0, 0, 0], ["Ni", "8e", 0.25, 0.135, 0.25], ["P", "8f", 0, 0.1236, 0.6166], ["O", "8f", 0, 0.0098, 0.7421], ["O", "8f", 0, 0.2407, 0.7241], ["O", "16g", 0.2194, 0.1202, 0.5079]], "relaxed_in": "r²SCAN+U (U = 2.4 eV on Ni)", "starting_structure": "a calculated one from the Alexandria database"}, "ground_state": {"method": "r²SCAN+U", "program": "dft", "energy_above_hull_meV_per_atom": 23, "magnetic_order": "ferrimagnetic", "kind_of_order_is_decided_in_this_method": false}, "notes_on_the_results": {"notes": ["The anisotropy is not settled, since the spins' response to spin–orbit coupling comes out unstable. An unstable response may be the method's fault, or the calculated collinear order may be no minimum.", "The remaining notes are on the crystal's structure and ground state.", "The crystal lies 23 meV per atom above another structure of this formula, a measured one (COD 9005770) in space group P2_1/c.", "The magnetic order is undecided, since the lowest states are too close to rank with confidence.", "The gap depends on the order: in r²SCAN+U and on the same k-points, another state, with opposed spins and no net moment, has a gap that is 0.07 eV narrower."]}, "run_times": {"this_calculation": ["r²SCAN single point with force-theorem magnetic anisotropy, stopped by an error, 3 runs (26 atoms, 48 k-points, spin-polarised): 50 s to 3.3 min each on 16 vCPUs, summing to 5.5 min."]}}